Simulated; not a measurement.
{"material": "amorphous WO₃", "defect": "P in place of W", "method": "These results are calculated by density functional theory, in the hybrid HSE06 unless a key names another functional. The film is modelled by 6 periodic cells, with no surface, which were chosen from 7 for a low energy and a wide gap. First the learned potential PET-MAD-S 1.6 quenched them from the melt at about 70 K/ps, with springs to keep hot anions from pairing. r²SCAN then aged each by keeping whichever of over 100 local disturbances lowered it, and r²SCAN+rVV10 relaxed it to zero stress. Plain r²SCAN then relaxed its atoms once more. Each site is a random W atom of a cell. The film only relaxes about the defect, and isn't melted or annealed with it, so an impurity that was there during growth may be bonded otherwise. Our plane-wave PAW DFT code relaxed each charge at fixed volume and spin, first in r²SCAN (500 eV) from distorted starts and from the neighbouring charges' structures, and then in HSE06 (450 eV) from the best of those, at Γ. Spin–orbit coupling and zero-point motion are left out. Charged cells have Kumagai and Oba's correction, and vertical levels that of Gake et al., both in our own code, with the film's dielectric constants from perturbation theory in r²SCAN, at Γ in one to three of its cells. A carrier that is trapped away from the defect gets a point charge of its own, even in a neutral cell. Where such a neutral has one pair and no spin, the defect's point charge is shifted by the dipole of the ions' moves. With a distant carrier the correction is rough, and can be off by more than the error stated below.", "known_error": "In our tests, mostly on vacancies, H and main-group guests in oxides and nitrides, a site's thermodynamic level in HSE06 moved by 0.05 eV in VASP at the same structures (root mean square), by 0.2 in a cell four times as large, and by 0.2 with 60% more starts, which moved a mean of six sites by 0.1. Most hardly moved, and a few by 1 eV or more. Those starts moved HSE06's vertical levels by 0.4 eV, and formation energies in both HSE06 and r²SCAN by 0.2, apart from two sites in Si₃N₄. Where we compared them, HSE06's gaps of such cells lay from about 1.5 eV under measured ones (SiO₂ and AlN) to about 1 over (Nb₂O₅), so whether a level near an edge is in a real film's gap isn't settled.", "check_against_measurements": "In HSE06, eleven vertical levels in amorphous oxides were 0.9 eV from measured absorption, photoemission and detrapping energies (root mean square), which misses our bar of 0.6, though an absorption also has the attraction that these leave out. The error in a change was 1.2 eV, against 2.1 for predicting none. HSE06's thermodynamic levels in two silicate glasses failed against redox potentials in melts: under 80% of pairs were in order, and changes were worse than predicting none. A melt compensates each charge and these cells don't, and the errors follow the defect's charge, by about 1 eV for each unit.", "definitions": "A level is the Fermi level at which two relaxed charges are equal in energy, whatever barrier lies between them. A vertical level keeps the atoms of its first charge, and has no attraction between electron and hole. Each method's edges are its own highest filled and lowest empty levels of the same cell with nothing added. They can be tail states, and they and the film's own traps can lie on the miscoordinated atoms that a fast quench leaves. U is the level at which a charge gains an electron less that at which it loses one. It is given only at sites where every carrier is on or beside the defect, and the spin on the P changes in both steps with no bond between anions made or broken, so its mean needn't be the difference of the mean levels. A carrier counts as spread if under about half of it lies in a sphere of 15 atoms' volume. So small a cell can't hold a shallow, hydrogen-like state. A state with no unpaired electron is spin-restricted. Each method has its own state of each charge, which is the lowest that it found before any correction, except that one with a spread carrier has to be 0.7 eV lower to count, and one with a carrier trapped elsewhere 0.5 eV. Charges that weren't tried can be lower, as the film itself can trap further carriers. A bond is any contact within 0.45 Å of the covalent radii's sum that no third atom bridges at over 80°. But two cations, or two anions, that have two N or O neighbours in common count as bonded only if they share a filled orbital near the gap. Formation energies have the Fermi level at the method's own valence edge, and exchange atoms with black P and bcc W. They leave out what the glass itself gained, where undoing the defect shows a gain. If the P held all the change, its formal valence would be the charge plus 6.", "charges_tried": ["0", "−1", "−2", "−3"], "sites": 6, "levels": [{"charges": "0/−1", "above_valence_edge_in_hse06_ev": null, "below_conduction_edge_in_hse06_ev": null, "above_valence_edge_by_site_in_hse06_ev": [1.35, 0.62, 1.43, 1.59, null, 1.2], "above_valence_edge_where_all_carriers_are_on_or_beside_the_defect_in_hse06_ev": null, "above_valence_edge_in_r2scan_ev": null, "notes_on_hse06": ["At 4 of the 6 sites the spin changes on the atoms beside the P, and hardly on the P itself.", "At 1 of the 6 sites a carrier lies mainly on the film's atoms beyond the defect's first neighbours at charge 0, in a trap that the film has anyway or that the defect made.", "At 1 of the 6 sites there is no value, as at charge 0 two holes may do better in the bond that they make in the cell with nothing added, which the search didn't settle."]}, {"charges": "−1/−2", "above_valence_edge_in_hse06_ev": {"mean": 3.44, "standard_deviation": 0.21, "sites": 6}, "below_conduction_edge_in_hse06_ev": {"mean": 0.33, "standard_deviation": 0.16, "sites": 6}, "above_valence_edge_by_site_in_hse06_ev": [3.62, 3.62, 3.5, 3.5, 3.1, 3.26], "above_valence_edge_in_r2scan_ev": {"mean": 2.67, "standard_deviation": 0.21, "sites": 6}, "notes_on_hse06": ["At all 6 sites a carrier lies mainly on the film's atoms beyond the defect's first neighbours at charge −2, in a trap that the film has anyway or that the defect made."]}, {"charges": "−2/−3", "above_valence_edge_in_hse06_ev": null, "below_conduction_edge_in_hse06_ev": null, "above_valence_edge_by_site_in_hse06_ev": [3.79, null, 3.71, 3.69, 3.7, 3.59], "above_valence_edge_in_r2scan_ev": null, "notes_on_hse06": ["At 5 of the 6 sites a carrier lies mainly on the film's atoms beyond the defect's first neighbours at charge −2 and −3, in a trap that the film has anyway or that the defect made.", "At 2 of the 6 sites it lies above the conduction edge, so charge −3 is at best metastable.", "At 1 of the 6 sites there is no value, as our model of point charges can't reliably place the carriers of charge −3."]}], "vertical_levels": [{"from_charge": "0", "to_charge": "−1", "above_valence_edge_in_hse06_ev": null, "below_conduction_edge_in_hse06_ev": null, "above_valence_edge_by_site_in_hse06_ev": [null, 2.42, 3.19, 3.25, null, 3.15], "notes_on_hse06": ["At 2 of the 6 sites there is no value, as a carrier lay away from the defect, the orbital nearest the gap wasn't the defect's, the changed state wasn't found on it, a calculation failed, or a relaxed state is in doubt. Any mean leaves such sites out."]}, {"from_charge": "−1", "to_charge": "0", "above_valence_edge_in_hse06_ev": {"mean": 0.1, "standard_deviation": 0.11, "sites": 2}, "below_conduction_edge_in_hse06_ev": {"mean": 3.62, "standard_deviation": 0.08, "sites": 2}, "above_valence_edge_by_site_in_hse06_ev": [null, null, 0.03, 0.18, null, null], "notes_on_hse06": ["At 4 of the 6 sites there is no value, as a carrier lay away from the defect, the orbital nearest the gap wasn't the defect's, the changed state wasn't found on it, a calculation failed, or a relaxed state is in doubt. Any mean leaves such sites out."]}], "states_in_hse06": [{"charge": "0", "sites_by_where_its_carriers_lie": null, "sites_where_it_is_the_lowest_of_the_charges_tried_somewhere_in_the_gap": 4, "sites_where_the_lowest_charge_is_unknown_as_one_has_no_energy": 2, "sites_by_unpaired_electrons": null, "sites_by_element_with_most_spin": null, "spin_on_the_added_P_where_the_state_has_unpaired_electrons": null, "bonds_of_the_added_P": null, "formation_energy_in_r2scan_ev": null}, {"charge": "−1", "sites_where_it_is_the_lowest_of_the_charges_tried_somewhere_in_the_gap": 4, "sites_where_the_lowest_charge_is_unknown_as_one_has_no_energy": 2, "sites_by_unpaired_electrons": {"0": 6}, "bonds_of_the_added_P": {"O": {"mean_number": 4.0, "mean_length_angstrom": 1.54}}, "formation_energy_in_r2scan_ev": {"mean": 2.63, "standard_deviation": 0.49, "sites": 6}}, {"charge": "−2", "sites_by_where_its_carriers_lie": {"some trapped elsewhere in the film": 6}, "sites_where_it_is_the_lowest_of_the_charges_tried_somewhere_in_the_gap": 4, "sites_where_the_lowest_charge_is_unknown_as_one_has_no_energy": 2, "sites_by_unpaired_electrons": {"1": 6}, "sites_by_element_with_most_spin": {"W": 6}, "spin_on_the_added_P_where_the_state_has_unpaired_electrons": {"mean": 0.0, "standard_deviation": 0.0, "sites": 6}, "bonds_of_the_added_P": {"O": {"mean_number": 4.0, "mean_length_angstrom": 1.54}}, "formation_energy_in_r2scan_ev": {"mean": 5.3, "standard_deviation": 0.55, "sites": 6}}, {"charge": "−3", "sites_by_where_its_carriers_lie": {"some trapped elsewhere in the film": 6}, "sites_where_it_is_the_lowest_of_the_charges_tried_somewhere_in_the_gap": 3, "sites_where_the_lowest_charge_is_unknown_as_one_has_no_energy": 2, "sites_by_unpaired_electrons": {"2": 6}, "sites_by_element_with_most_spin": {"W": 6}, "spin_on_the_added_P_where_the_state_has_unpaired_electrons": {"mean": 0.0, "standard_deviation": 0.0, "sites": 6}, "bonds_of_the_added_P": {"O": {"mean_number": 4.0, "mean_length_angstrom": 1.54}}, "formation_energy_in_r2scan_ev": null}], "film": {"cells": 6, "atoms_in_a_cell": {"O": 81, "W": 27}, "atoms_of_all_its_cells_by_number_of_bonds_in_r2scan": {"O": {"1": 110, "2": 355, "3": 20, "4": 1}, "W": {"4": 9, "5": 70, "6": 83}}, "density_in_r2scan_rvv10_g_per_cm3": 5.28, "static_dielectric_constant_in_r2scan": 15.91, "electronic_dielectric_constant_in_r2scan": 3.56, "gap_in_hse06_ev": 3.77, "gap_in_r2scan_ev": 2.71, "cells_found_to_trap_one_hole_stably_with_nothing_added_in_hse06": "6 of 6", "level_of_that_hole_above_valence_edge_in_hse06_ev": {"mean": 0.99, "standard_deviation": 0.1, "sites": 6}, "cells_found_to_trap_one_electron_stably_with_nothing_added_in_hse06": "6 of 6", "level_of_that_electron_above_valence_edge_in_hse06_ev": {"mean": 3.38, "standard_deviation": 0.18, "sites": 6}}, "run_times": ["a batch of r²SCAN relaxations in our DFT code, 142 runs (108 atoms): 14 to 1,255 s each on 16 vCPUs (AMD EPYC, Intel Xeon).", "a batch of HSE06 relaxations in our DFT code, 53 runs (108 atoms): 67 to 2,593 s each on 16 vCPUs (AMD EPYC).", "a batch of HSE06 single points in our DFT code, 5 runs (108 atoms): 54 to 216 s each on 16 vCPUs (AMD EPYC).", "a further r²SCAN relaxation in our DFT code (108 atoms): 110 s on 16 vCPUs (Intel Xeon)."]}